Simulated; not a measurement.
{"formula": "Ag5F7", "space_group": "P-1", "property": "electronic permittivity and Born charges", "method": {"name": "HSE06 perturbation theory, with the ions held, on the structure from r²SCAN, in its magnetic order", "program": "dft", "known_error": "In our tests of HSE06 on 15 magnetic insulators, beside four in which it gave no value or didn't finish, the electronic permittivity was typically 6% from the measured one, and no crystal's mean error was much over 10%, except in two compounds of Eu, whose values were 20 and 51% too high, but no tested crystal had a moment on a 4d or 5d metal."}, "notes": ["The indices and the reflectance, at normal incidence, hold well below the gap and above the vibrations, and the polarisability is by Clausius and Mossotti's relation. A single permittivity is a mean over directions, and the single index and the reflectance follow from the mean electronic permittivity. The principal indices are listed lowest first, and the birefringence is their spread.", "Tensors have x along a and y in the plane of a and b, and a Born tensor is that of the atom at its site's listed position, with a row for each direction of the field. An element's sites are numbered in the structure's order.", "The remaining notes are on the crystal's structure and ground state.", "r²SCAN can choose the wrong magnetic order, or give one to a crystal that really has none."], "caution": "Some of these results are doubtful; see the notes after them.", "structure": {"cell": {"a": 3.348, "b": 5.68, "c": 9.579, "alpha": 104.77, "beta": 92.27, "gamma": 100.23}, "sites": [["Ag", "1a", 0, 0, 0], ["Ag", "2i", 0.14, 0.2248, 0.417], ["Ag", "2i", 0.3426, 0.5983, 0.1935], ["F", "1f", 0.5, 0, 0.5], ["F", "2i", -0.0376, 0.9387, 0.2097], ["F", "2i", 0.209, 0.4997, 0.6362], ["F", "2i", 0.2943, 0.6917, 0.9497]], "relaxed_in": "r²SCAN", "starting_structure": "a calculated one from the Alexandria database"}, "values": {"electronic_permittivity": 7.77, "refractive_index": 2.79, "principal_refractive_indices": [1.728, 2.072, 4.005], "birefringence": 2.277, "reflectance_below_the_gap": 0.223, "electronic_polarisability_Å3_per_formula_unit": 28.6, "electronic_permittivity_tensor": [[8.3, -5.75, 2.71], [-5.75, 9.22, -2.86], [2.71, -2.86, 5.81]], "born_charges_e": [{"site": "Ag1", "mean": 2.75, "tensor": [[1.89, -1.13, 1.96], [-0.42, 3.02, -2.41], [-0.38, -0.68, 3.34]]}, {"site": "Ag2", "mean": 1.67, "tensor": [[1.97, -0.49, -1.91], [-0.56, 2.13, 2.2], [0.27, 0.06, 0.9]]}, {"site": "Ag3", "mean": 1.31, "tensor": [[1.27, 0.1, 0.47], [0.15, 1.17, -0.5], [0.04, -0.03, 1.47]]}, {"site": "F1", "mean": 1.93, "tensor": [[1.62, -4.16, 2.72], [-2.95, 3.38, -2.66], [1.65, -2.23, 0.79]]}, {"site": "F2", "mean": -1.53, "tensor": [[-0.97, -0.74, -2.65], [0.17, -0.33, 2.84], [-0.12, -0.36, -3.29]]}, {"site": "F3", "mean": -2.55, "tensor": [[-2.7, 3.59, 2.36], [1.66, -4.88, -2.42], [-0.9, 2.11, -0.09]]}, {"site": "F4", "mean": -1.23, "tensor": [[-1.33, 0.18, -0.61], [0.27, -1.3, 0.41], [0.07, -0.33, -1.06]]}]}, "ground_state": {"method": "r²SCAN", "program": "dft", "energy_above_hull_meV_per_atom": 2, "magnetic_order": "antiferromagnetic"}, "notes_on_the_results": {"notes": ["Where the gap without exact exchange is narrow or closed, as it is here, HSE06's electronic permittivity can be far off.", "In HSE06, a Born charge on F is over +5 e in one direction, as in very few of our runs. So the electrons may be near an instability, and these values far off.", "The structure's stability wasn't tested in HSE06. In PBEsol+U a vibration at Γ is imaginary, at 363i cm⁻¹.", "The remaining notes are on the crystal's structure and ground state.", "Without a U, the gap in r²SCAN of a compound with moments on an open d shell can be several times too narrow."]}, "run_times": {"this_property": ["HSE06 single point (24 atoms, 24 k-points, spin-polarised): 60 s on 16 vCPUs (Intel Xeon).", "HSE06 DFPT permittivity and Born charges with their ground state (24 atoms, 24 k-points, further k-points of its own for the field's response, spin-polarised): 28 min on 32 vCPUs (Intel Xeon).", "Together these used 15 vCPU-hours."]}}